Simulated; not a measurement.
{"formula": "Ba3Au4Zn2Al2", "space_group": "P-3m1", "property": "orbital make-up of the electronic states", "method": {"name": "r²SCAN, with Löwdin's projections of the states", "program": "our DFT code", "known_error": "In our tests on 61 crystals, our DFT code and VASP agreed within 0.05 eV on a centre and 1 point on a share nine times in ten, but another choice of orbitals often changes a share by 10 to 60% of itself, and typically moves a centre by 0.1 eV, or by 0.3 for an early metal's d and 0.7 for a metal's p."}, "notes": ["Our DFT code projects the states on free atoms' orbitals, made orthogonal by Löwdin's method, and our own script averages over energy, so counts and shares are approximate.", "A shell's centre is the mean energy of the middle 80% of its filled states, over all its element's atoms, and its marks are the means around their 10% and 90% points. Its count includes its share of the bonds, so a formally empty shell has one too.", "In our tests against measurement (in arXiv:1505.05245 and arXiv:2007.11150), r²SCAN put the d states of Zn and Cd 1.6 to 3.2 eV too high.", "Energies are from the Fermi level, and states are counted down to −12 eV, or −17 for Ba 5p, Zn 3d and Al 3p. A shell may have gaps between its marks, so its centre is a mean and needn't be a level. Weight in a distant band can pull a mark far out, and the centre too.", "Densities of states are of both spins, and are converged to about 5%, except beside narrow peaks and in dips. Those at the Fermi level are averaged over about 0.1 eV, so beside a steep edge they take in its tail.", "The rest of the states lies in shells that aren't named, such as most elements' outer s, or in no orbital, as between the atoms. Most metals' empty p shells aren't projected on, so their neighbours' counts and shares take in part of that weight.", "The empty d shell of Ba is projected on for the shares, and not for the counts.", "The d shell of Ba is wide enough to take in part of the neighbours' states, so its weight at the Fermi level can be too high.", "These states are calculated without spin–orbit coupling, which would split Au 5d and Ba 5p."], "structure": {"cell": {"a": 4.545, "c": 16.644}, "sites": [["Ba", "1a", 0, 0, 0], ["Ba", "2c", 0, 0, 0.2808], ["Au", "2d", "1/3", "2/3", 0.137], ["Au", "2d", "1/3", "2/3", 0.5886], ["Zn", "2d", "1/3", "2/3", 0.8607], ["Al", "2d", "1/3", "2/3", 0.4381]], "relaxed_in": "r²SCAN", "starting_structure": "a calculated one from the Alexandria database"}, "values": {"filled_shells": {"Ba 5p": {"electrons_per_atom": 6.0, "centre_eV": -13.99, "lower_mark_eV": -14.2, "upper_mark_eV": -13.8}, "Au 5d": {"electrons_per_atom": 9.7, "centre_eV": -5.0, "lower_mark_eV": -5.9, "upper_mark_eV": -4.4}, "Zn 3d": {"electrons_per_atom": 10.0, "centre_eV": -7.65, "lower_mark_eV": -7.8, "upper_mark_eV": -7.3}, "Al 3p": {"electrons_per_atom": 2.2, "centre_eV": -2.97, "lower_mark_eV": -6.6, "upper_mark_eV": -0.3}}, "states_at_the_fermi_level_per_eV_per_atom": 0.58, "mean_states_per_eV_per_atom_in_ranges_from_the_fermi_level": {"−1.5 to 0 eV": 0.37, "−0.3 to 0 eV": 0.55, "0 to 0.3 eV": 0.66, "0 to 1.5 eV": 0.71}, "shares_at_the_fermi_level_percent": {"Ba 5d": 40, "Al 3p": 19, "Au 5d": 4, "the rest": 36}, "states_at_the_fermi_level_per_eV_per_atom_of_its_element": {"Ba 5d": 0.85, "Au 5d": 0.068, "Zn 3d": 0.005, "Al 3p": 0.61}}, "ground_state": {"method": "r²SCAN", "program": "our DFT code", "energy_above_hull_meV_per_atom": 92, "magnetic_order": "none"}, "notes_on_the_results": {"notes": ["Within 1.5 eV of the Fermi level the density of states, per eV and atom and averaged over about 0.1 eV, is highest (0.96) at +0.85 eV. It stays above half of that from −0.42 to +1.48 eV. Within 1.5 eV of the Fermi level it is lowest (0.24) at −1.15 eV."]}, "run_times": {"this_property": ["Our DFT code, r²SCAN single point with density of states, 2 runs (11 atoms, 243 k-points, 1,156-point k-mesh for the density of states): 21 to 25 s each on 16 vCPUs (AMD EPYC).", "Of these, the runs added for the analysis of the shells (methods run: r²SCAN) used 5.6 vCPU-minutes.", "Of these, the runs added for the analysis of the Fermi level (methods run: r²SCAN) used 6.7 vCPU-minutes.", "A calculation may also rest on runs that weren't added for it."]}}